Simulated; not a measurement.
{"formula": "Nb12MnAl3", "space_group": "Pmmm", "property": "orbital make-up of the electronic states", "method": {"name": "r²SCAN, with Löwdin's projections of the states", "program": "our DFT code", "known_error": "In our tests on 61 crystals, our DFT code and VASP agreed within 0.05 eV on a centre and 1 point on a share nine times in ten, but another choice of orbitals often changes a share by 10 to 60% of itself, and typically moves a centre by 0.1 eV, or by 0.3 for an early metal's d and 0.7 for a metal's p."}, "notes": ["Our DFT code projects the states on free atoms' orbitals, made orthogonal by Löwdin's method, and our own script averages over energy, so counts and shares are approximate.", "A shell's centre is the mean energy of the middle 80% of its filled states, over all its element's atoms, and its marks are the means around their 10% and 90% points. Its count includes its share of the bonds, so a formally empty shell has one too.", "Energies are from the Fermi level, and states are counted down to −12 eV, or −17 for Nb 4d and Al 3p. A shell may have gaps between its marks, so its centre is a mean and needn't be a level. Weight in a distant band can pull a mark far out, and the centre too.", "Densities of states are of both spins, and are converged to about 5%, except beside narrow peaks and in dips. Those at the Fermi level are averaged over about 0.1 eV, so beside a steep edge they take in its tail.", "The rest of the states lies in shells that aren't named, such as most elements' outer s, or in no orbital, as between the atoms. Most metals' empty p shells aren't projected on, so their neighbours' counts and shares take in part of that weight.", "The remaining notes are on the crystal's structure and ground state.", "r²SCAN can give a metal moments that are too large, or that the real one lacks, and can choose the wrong order."], "values": {"filled_shells": {"Nb 4d": {"electrons_per_atom": 4.3, "centre_eV": -1.86, "lower_mark_eV": -3.8, "upper_mark_eV": -0.4}, "Mn 3d": {"electrons_per_atom": 5.6, "centre_eV": -2.52, "lower_mark_eV": -3.5, "upper_mark_eV": -0.8}, "Al 3p": {"electrons_per_atom": 2.2, "centre_eV": -2.46, "lower_mark_eV": -4.2, "upper_mark_eV": -0.7}}, "states_at_the_fermi_level_per_eV_per_atom": 0.98, "mean_states_per_eV_per_atom_in_ranges_from_the_fermi_level": {"−1.5 to 0 eV": 1.07, "−0.3 to 0 eV": 1.18, "0 to 0.3 eV": 0.9, "0 to 1.5 eV": 0.68}, "shares_at_the_fermi_level_percent": {"Nb 4d": 82, "Al 3p": 5, "Mn 3d": 3, "the rest": 10}, "states_at_the_fermi_level_per_eV_per_atom_of_its_element": {"Nb 4d": 1.08, "Mn 3d": 0.49, "Al 3p": 0.26}}, "structure": {"cell": {"a": 5.166, "b": 5.173, "c": 10.369}, "sites": [["Nb", "2i", 0.2531, 0, 0], ["Nb", "2j", 0.2492, 0, 0.5], ["Nb", "2r", 0, 0.5, 0.1208], ["Nb", "2r", 0, 0.5, 0.3719], ["Nb", "4v", 0.5, 0.2542, 0.2482], ["Mn", "1f", 0.5, 0.5, 0], ["Al", "1h", 0.5, 0.5, 0.5], ["Al", "2q", 0, 0, 0.2512]], "relaxed_in": "r²SCAN", "starting_structure": "a calculated one from the Alexandria database"}, "ground_state": {"method": "r²SCAN", "program": "our DFT code", "energy_above_hull_meV_per_atom": 15, "magnetic_order": "ferrimagnetic"}, "notes_on_the_results": {"notes": ["Within 1.5 eV of the Fermi level the density of states, per eV and atom and averaged over about 0.1 eV, is highest (1.23) at −1.20 eV. Within 1.5 eV of the Fermi level it is lowest (0.48) at +1.05 eV."]}, "run_times": {"this_property": ["Our DFT code, r²SCAN single point with density of states (16 atoms, 196 k-points, 1,183-point k-mesh for the density of states, spin-polarised): 1.7 min on 16 vCPUs (AMD EPYC)."]}}